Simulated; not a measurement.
{"film": "amorphous In–Ga–Zn oxide (In:Ga:Zn = 4:2:3)", "defect": "one H in an oxygen vacancy", "method": "Plane-wave PAW DFT in our DFT code, at the one k-point (¼, ¼, ¼) and at the film's own fixed lattice. r²SCAN found the structures, with the middle of a smooth cutoff at 330 eV in the searches and then at 540 eV. HSE06, DD-PBE0 and HISS are single points at those structures, at 510 eV. DD-PBE0 has 1/ε∞ = 0.267 of exact exchange, by the film's calculated ε∞, and HISS is a double range-separated hybrid. An even number of electrons was relaxed without spin, and then tested for a lower magnetic state in r²SCAN, but in the hybrids only at saddles with a narrow gap. \"HSE06, relaxed\" is no single point, but has each structure converged again in HSE06. At each charge DFT relaxed starting structures about the site, and for a full shell that stayed there a learned potential proposed more. The lowest form at the site was taken, which needn't be the lowest in the cell. Where hops were searched, it then settled, step by step, into any lower minimum that it reaches with its electrons kept, either over less than 0.2 eV or, if that minimum is no hop away, by a way no higher than its lowest hop. Values are for the settled form unless they say otherwise. Only forms with the H on metal were searched, and a hydroxyl beside trapped electrons may lie lower. Further electrons count as the defect's if a metal within 4.2 Å of the H has a good share of them, so their trap may be a new bond beside it. Some starts at −1 moved metals or an O by 1 to 3 Å to make room for one, and how fast such a form arises is unknown. The learned potential followed up only the first round of those starts, and only where that gave a new or lower form. A formation energy has the Fermi level at the conduction edge, counts O from ½O₂ and H from ½H₂ at rest, and has Kumagai and Oba's correction for a charge's images. A level (q/q′) is the Fermi level at which those charges tie. Levels are counted from the same method's conduction edge in the perfect cell, with its atoms at rest, so a negative one is in the gap and a positive one in the band. A hop moves an O or H by over 1.5 Å to another site, or changes what an H is bonded to. It keeps any trapped electrons at every minimum and saddle on its way, and in r²SCAN has a barrier back of at least 0.15 eV. Its barrier is r²SCAN's highest saddle over the start, with no zero-point energy or correction for images. Where it has several, those within 0.1 eV of that one were tested too, and some lower ones, as where its prefactor is large. Its rate adds the waiting time over any of them that lengthens the wait by a quarter or more in some method. An untested one may still be the slowest. A rate is along that one way, and counts no time in any minimum but the start. A hop's end may fall further. A single hop may be undone, so these aren't the activation energies of diffusion. Rates are from harmonic transition-state theory with quantum modes and no thermal expansion, times Skodje and Truhlar's tunnelling factor for a parabolic barrier. A prefactor is one saddle's rate divided by exp(−barrier/kT), so it includes the zero-point energy, which the barrier leaves out. Every method's rate has r²SCAN's prefactor, in which any other mode within 15 cm⁻¹ of zero counts as 15. A site that has no such form, as one that traps nothing, has no value. A hop is a site's lowest of its sort in r²SCAN, even where the defect would sooner ionise. A site has no value where none of that sort was converged, and may have none where its search suggests a lower one, so those that have one needn't be typical. Nor has it one in a method in which the hop is shallow, with a filled level at its start or a counted saddle over the conduction edge or within 0.3 eV of it. Two sites of a cell that give the same values, as where they lead to one form, count once. Each quantity is over the sites that have it in all the methods shown, and a method that lacks over a fifth of its sites isn't shown. Sites are grouped by the metals about the vacant site, the hydroxyl's O or the hydride, and for a level about the O that was taken out.", "film's_making": "The film is modelled by 6 cubic, periodic and stoichiometric cells of 168 atoms, with no surface and no hydrogen of their own. A learned potential cooled each from a melt, at 10 K/ps from 1,900 to 700 K, at no pressure. 2 more of this film's cells were dropped for beginning to crystallise. r²SCAN relaxed the cells to zero pressure, though a cube keeps a shear stress of about 1 GPa, and aged them: it put a vacancy (neutral, and +2) or a proton at each O, or a hydride beside each metal atom, relaxed, undid that and relaxed again, and kept any form that was over 0.04 eV lower with no O–O or metal–metal bond. A wider search can still find lower ones. A sputtered or ALD film isn't made so, and its structure may differ.", "known_errors": {"levels": "At 34 sites r²SCAN's search was repeated with twice the effort and another seed. Of their 60 forms, 49 kept their energy within 0.05 eV. Seven came out lower, by up to 0.4 eV (about 30% of r²SCAN's gap), and four higher, by up to 0.75. Forms in five compositions were relaxed again in cells eight times as large, in r²SCAN at the lower cutoff and with no new search. Some bare vacancies then gave their electrons to the band, and fell by 0.4 to 1.5 eV (30% of r²SCAN's gap or more), so the small cell can hold forms that a film wouldn't. They were all three neutral ones whose filled level lay within 0.3 eV of the conduction edge, three of 13 from there to 0.7, and seven of nine at +1 within 0.6, but none of 13 deeper forms. With electrons kept at the defect, 39 levels moved by 0.05 eV (root mean square; 4% of that gap), and 81 formation energies by 0.06, but 20 others, in which more than five atoms move over 0.5 Å, by 0.18 (15%). At the same structures, 16 r²SCAN levels differed in VASP by 0.04 eV, and 40 formation energies by 0.07 (root mean squares; 3 and 5% of the gap). From each method's conduction edge, 29 levels lay on average 0.57 eV higher in r²SCAN than in the RPA with G₀W₀'s edge, and 0.40 higher in HSE06 (19 and 14% of G₀W₀'s gap). DD-PBE0's and HISS's differed from the RPA's by 2 and 5% of it (root mean squares), though their gaps are 17% wider. Those tests were made before starts that rearrange the film were added at −1. With about twice the starts, that form's energy then stayed within 0.05 eV at 11 of 16 sites, fell at two, by up to 0.7 eV (about half of r²SCAN's gap), and rose at three, by up to 0.5. In cells eight times as large, 20 forms with two electrons trapped beside one H were relaxed again too. Five of the nine whose filled level lay over r²SCAN's conduction edge or within 0.3 eV of it gave them to the band, but none of 11 deeper ones. With their electrons kept, their levels moved by 0.05 eV (root mean square; 3% of r²SCAN's gap). ", "hops": "At 34 sites r²SCAN's search was repeated with twice the effort and another seed. Of their 50 lowest barriers, 37 stayed within 0.05 eV. The rest moved by a median of 24%, and three several-fold, mostly as the defect began in another form. At the full cutoff and with opposite finite differences, 12 hops' r²SCAN prefactors moved by 0.08 of a decade (root mean square; 20%), but the harmonic approximation itself wasn't tested. Converged again in cells eight times as large, in r²SCAN at the lower cutoff, 61 barriers moved by 0.10 eV (root mean square; 12% of their mean), and most where the defect rearranges the film widely. Nine more had saddles whose filled level lay over r²SCAN's conduction edge or within 0.3 eV of it, and at least four of those ionised. Even with their electrons kept at the defect, the nine fell by 25% on average (17% in HSE06 at those structures), and two by over 75%. At the same structures, 31 r²SCAN barriers differed in VASP by 0.05 eV (root mean square; 6%). Against the RPA at the same structures, 36 barriers of defects with H were on average 12% lower in r²SCAN, and 7 to 8% in HSE06 and DD-PBE0, while HISS's scattered by 12%. For 24 of bare vacancies, the root mean square difference was 5% in HSE06 and DD-PBE0, 10% in r²SCAN and 14% in HISS."}, "lab_check": {"levels": "We found no measured thermodynamic level or formation energy of this defect in an amorphous film, so those and their trends with composition are unchecked. In crystalline ZnO, r²SCAN makes H on an O site a shallow donor, as is observed. Five of hydrogen's harmonic wavenumbers in crystalline ZnO and In₂O₃ were 5.3% from measured ones in r²SCAN (root mean square, with the stretches' anharmonicity taken out), which just misses our bar of 5%. This defect's two were 8% low and 5% high. HSE06's gap of amorphous InGaZnO₄ is 21% under measured ones, and DD-PBE0's and HISS's are 8 to 9% over.", "hops": "We found no measured barrier or rate that is known to be this defect's, so these values are unchecked. Models of films' anneals and transistors' drift that were built on like calculations have missed their tests against measurements."}, "density_g/cm³": 6.04, "sites": "18 in 6 cells, each chosen at random, apart from its cell's others", "of_which_are_in_a_lower_form_of_their_cell,_to_which_the_defect_led,_and_needn't_be_typical": 2, "mean_gap_eV": {"r²SCAN": 1.13, "HSE06": 2.22, "DD-PBE0": 3.08, "HISS": 3.15, "HSE06, relaxed": 2.27}, "sites_that_trap_no_further_electrons_in_r²SCAN,_which_alone_searched_them": 0, "other_sites_by_their_stable_charge_at_the_conduction_edge,_before_any_hop": {"r²SCAN": {"+1": 18}, "HSE06": {"+1": 18}, "DD-PBE0": {"+1": 18}, "HISS": {"+1": 18}, "HSE06, relaxed": {"+1": 18}}, "sites_whose_lowest_way_out_found_in_r²SCAN_is_to_ionise,_by_charge": {"+1": 2}, "the level (+1/−1) from the conduction edge, in eV": {"sites": 18, "mean": {"r²SCAN": 0.9, "HSE06": 0.71, "DD-PBE0": 0.35, "HISS": 0.42, "HSE06, relaxed": 0.67}, "standard_deviation": {"r²SCAN": 0.2, "HSE06": 0.24, "DD-PBE0": 0.25, "HISS": 0.29, "HSE06, relaxed": 0.24}, "least": {"r²SCAN": 0.64, "HSE06": 0.4, "DD-PBE0": 0.04, "HISS": 0.01, "HSE06, relaxed": 0.37}, "most": {"r²SCAN": 1.32, "HSE06": 1.22, "DD-PBE0": 0.87, "HISS": 1.04, "HSE06, relaxed": 1.19}, "HSE06's_mean_by_the_metals": {"In3": "0.58 at 3 sites", "In3Zn": "0.86 at 3 sites", "InGaZn": "0.72 at 3 sites", "InGaZn2": "0.57 at 3 sites"}, "note": "At 9 of those 18 sites it rests on a form that is shallow in r²SCAN, with a filled level over the conduction edge or within 0.3 eV of it, and half or more of such forms ionised in a larger cell."}, "the level (+1/−1) from the conduction edge once each charge has made the most downhill of its lowest few hops, if any, in eV": {"sites": 18, "mean": {"r²SCAN": 1.0, "HSE06": 0.83, "DD-PBE0": 0.46, "HISS": 0.5, "HSE06, relaxed": 0.79}, "standard_deviation": {"r²SCAN": 0.21, "HSE06": 0.24, "DD-PBE0": 0.25, "HISS": 0.3, "HSE06, relaxed": 0.24}, "least": {"r²SCAN": 0.64, "HSE06": 0.4, "DD-PBE0": 0.04, "HISS": 0.01, "HSE06, relaxed": 0.37}, "most": {"r²SCAN": 1.4, "HSE06": 1.25, "DD-PBE0": 0.88, "HISS": 1.04, "HSE06, relaxed": 1.2}, "HSE06's_mean_by_the_metals": {"In3": "0.75 at 3 sites", "In3Zn": "0.89 at 3 sites", "InGaZn": "0.83 at 3 sites", "InGaZn2": "0.62 at 3 sites"}, "note": "At 9 of those 18 sites it rests on a form that is shallow in r²SCAN, with a filled level over the conduction edge or within 0.3 eV of it, and half or more of such forms ionised in a larger cell."}, "the formation energy at charge +1, in eV": {"sites": 18, "mean": {"r²SCAN": 3.0, "HSE06": 3.02, "DD-PBE0": 3.4, "HISS": 3.61, "HSE06, relaxed": 3.06}, "standard_deviation": {"r²SCAN": 0.26, "HSE06": 0.29, "DD-PBE0": 0.3, "HISS": 0.33, "HSE06, relaxed": 0.29}, "least": {"r²SCAN": 2.58, "HSE06": 2.55, "DD-PBE0": 2.92, "HISS": 3.04, "HSE06, relaxed": 2.57}, "most": {"r²SCAN": 3.45, "HSE06": 3.59, "DD-PBE0": 3.97, "HISS": 4.24, "HSE06, relaxed": 3.63}, "HSE06's_mean_by_the_metals": {"In3": "2.79 at 3 sites", "In3Zn": "2.77 at 3 sites", "InGaZn": "3.17 at 3 sites", "InGaZn2": "3.28 at 3 sites"}}, "the formation energy at charge −1, in eV": {"sites": 18, "mean": {"r²SCAN": 4.8, "HSE06": 4.43, "DD-PBE0": 4.1, "HISS": 4.46, "HSE06, relaxed": 4.39}, "standard_deviation": {"r²SCAN": 0.43, "HSE06": 0.51, "DD-PBE0": 0.52, "HISS": 0.62, "HSE06, relaxed": 0.51}, "least": {"r²SCAN": 4.17, "HSE06": 3.72, "DD-PBE0": 3.36, "HISS": 3.39, "HSE06, relaxed": 3.68}, "most": {"r²SCAN": 5.67, "HSE06": 5.53, "DD-PBE0": 5.22, "HISS": 5.83, "HSE06, relaxed": 5.49}, "HSE06's_mean_by_the_metals": {"In3": "3.95 at 3 sites", "In3Zn": "4.48 at 3 sites", "InGaZn": "4.60 at 3 sites", "InGaZn2": "4.43 at 3 sites"}, "note": "At 9 of those 18 sites it rests on a form that is shallow in r²SCAN, with a filled level over the conduction edge or within 0.3 eV of it, and half or more of such forms ionised in a larger cell."}, "the trapped electrons' Kohn–Sham level, where it's the highest filled one, at charge −1, from the conduction edge, in eV": {"sites": 18, "mean": {"r²SCAN": -0.26, "HSE06": -0.86, "DD-PBE0": -1.64, "HISS": -1.39, "HSE06, relaxed": -0.94}, "standard_deviation": {"r²SCAN": 0.28, "HSE06": 0.34, "DD-PBE0": 0.36, "HISS": 0.4, "HSE06, relaxed": 0.29}, "least": {"r²SCAN": -0.74, "HSE06": -1.41, "DD-PBE0": -2.21, "HISS": -1.99, "HSE06, relaxed": -1.45}, "most": {"r²SCAN": 0.27, "HSE06": -0.19, "DD-PBE0": -0.94, "HISS": -0.6, "HSE06, relaxed": -0.43}, "HSE06's_mean_by_the_metals": {"In3": "-0.61 at 3 sites", "In3Zn": "-0.66 at 3 sites", "InGaZn": "-0.80 at 3 sites", "InGaZn2": "-1.29 at 3 sites"}, "note": "It leaves out any site whose level is buried in the valence band in one of these methods, and so may be too shallow. At 9 of those 18 sites it rests on a form that is shallow in r²SCAN, with a filled level over the conduction edge or within 0.3 eV of it, and half or more of such forms ionised in a larger cell."}, "the energy of filling the same site's vacancy from H₂, from charge 0 to +1, for each H and with electrons at the conduction edge, in eV": {"sites": 16, "mean": {"r²SCAN": -0.63, "HSE06": -0.42, "DD-PBE0": -0.09, "HISS": -0.31, "HSE06, relaxed": -0.37}, "standard_deviation": {"r²SCAN": 0.29, "HSE06": 0.31, "DD-PBE0": 0.32, "HISS": 0.37, "HSE06, relaxed": 0.29}, "least": {"r²SCAN": -1.15, "HSE06": -1.0, "DD-PBE0": -0.68, "HISS": -0.96, "HSE06, relaxed": -0.92}, "most": {"r²SCAN": 0.0, "HSE06": 0.21, "DD-PBE0": 0.56, "HISS": 0.38, "HSE06, relaxed": 0.23}, "HSE06's_mean_by_the_metals": {"In3Zn": "-0.61 at 3 sites", "InGaZn": "-0.35 at 3 sites"}}, "the energy of filling the same site's vacancy from H₂, from charge +2 to +1, for each H and with electrons at the conduction edge, in eV": {"sites": 13, "mean": {"r²SCAN": -0.25, "HSE06": -0.44, "DD-PBE0": -0.83, "HISS": -0.95, "HSE06, relaxed": -0.46}, "standard_deviation": {"r²SCAN": 0.31, "HSE06": 0.31, "DD-PBE0": 0.32, "HISS": 0.36, "HSE06, relaxed": 0.31}, "least": {"r²SCAN": -0.87, "HSE06": -0.98, "DD-PBE0": -1.37, "HISS": -1.48, "HSE06, relaxed": -1.01}, "most": {"r²SCAN": 0.24, "HSE06": 0.12, "DD-PBE0": -0.25, "HISS": -0.25, "HSE06, relaxed": 0.1}}, "the barrier of the lowest hop found at charge +1 (from H on metal to a hydroxyl), in eV": {"sites": 17, "mean": {"r²SCAN": 1.13, "HSE06": 1.21, "DD-PBE0": 1.24, "HISS": 1.47, "HSE06, relaxed": 1.21}, "standard_deviation": {"r²SCAN": 0.22, "HSE06": 0.22, "DD-PBE0": 0.22, "HISS": 0.23, "HSE06, relaxed": 0.21}, "least": {"r²SCAN": 0.71, "HSE06": 0.81, "DD-PBE0": 0.84, "HISS": 1.07, "HSE06, relaxed": 0.81}, "most": {"r²SCAN": 1.47, "HSE06": 1.51, "DD-PBE0": 1.54, "HISS": 1.75, "HSE06, relaxed": 1.5}, "HSE06's_mean_by_the_metals": {"In3Zn": "1.26 at 3 sites", "InGaZn": "1.08 at 3 sites", "InGaZn2": "1.36 at 3 sites"}, "note": "In r²SCAN the defect would probably ionise first at 1 of them."}, "log10 of the rate per second of the lowest hop found at charge +1 (from H on metal to a hydroxyl), at 100 °C": {"sites": 17, "mean": {"r²SCAN": -0.4, "HSE06": -1.5, "DD-PBE0": -2.0, "HISS": -5.0, "HSE06, relaxed": -1.5}, "standard_deviation": {"r²SCAN": 2.9, "HSE06": 2.9, "DD-PBE0": 2.9, "HISS": 2.9, "HSE06, relaxed": 2.9}}, "log10 of the rate per second of the lowest hop found at charge +1 (from H on metal to a hydroxyl), at 250 °C": {"sites": 17, "mean": {"r²SCAN": 3.5, "HSE06": 2.7, "DD-PBE0": 2.3, "HISS": 0.2, "HSE06, relaxed": 2.7}, "standard_deviation": {"r²SCAN": 2.1, "HSE06": 2.1, "DD-PBE0": 2.1, "HISS": 2.1, "HSE06, relaxed": 2.1}}, "log10 of the rate per second of the lowest hop found at charge +1 (from H on metal to a hydroxyl), at 400 °C": {"sites": 17, "mean": {"r²SCAN": 5.7, "HSE06": 5.1, "DD-PBE0": 4.8, "HISS": 3.2, "HSE06, relaxed": 5.1}, "standard_deviation": {"r²SCAN": 1.7, "HSE06": 1.7, "DD-PBE0": 1.7, "HISS": 1.7, "HSE06, relaxed": 1.6}}, "the barrier of the lowest hop found at charge +1 (H moves among the metals), in eV": {"sites": 10, "mean": {"r²SCAN": 1.67, "HSE06": 1.7, "DD-PBE0": 1.71, "HISS": 1.81, "HSE06, relaxed": 1.7}, "standard_deviation": {"r²SCAN": 0.48, "HSE06": 0.51, "DD-PBE0": 0.52, "HISS": 0.57, "HSE06, relaxed": 0.52}, "least": {"r²SCAN": 1.08, "HSE06": 1.13, "DD-PBE0": 1.14, "HISS": 1.17, "HSE06, relaxed": 1.13}, "most": {"r²SCAN": 2.64, "HSE06": 2.71, "DD-PBE0": 2.72, "HISS": 2.88, "HSE06, relaxed": 2.71}, "note": "In r²SCAN the defect would probably ionise first at 1 of them."}, "log10 of the rate per second of the lowest hop found at charge +1 (H moves among the metals), at 100 °C": {"sites": 10, "mean": {"r²SCAN": -9.2, "HSE06": -9.6, "DD-PBE0": -9.7, "HISS": -11.1, "HSE06, relaxed": -9.6}, "standard_deviation": {"r²SCAN": 6.5, "HSE06": 6.9, "DD-PBE0": 6.9, "HISS": 7.7, "HSE06, relaxed": 7.0}}, "log10 of the rate per second of the lowest hop found at charge +1 (H moves among the metals), at 250 °C": {"sites": 10, "mean": {"r²SCAN": -2.8, "HSE06": -3.0, "DD-PBE0": -3.1, "HISS": -4.1, "HSE06, relaxed": -3.0}, "standard_deviation": {"r²SCAN": 4.6, "HSE06": 5.0, "DD-PBE0": 5.0, "HISS": 5.5, "HSE06, relaxed": 5.0}}, "log10 of the rate per second of the lowest hop found at charge +1 (H moves among the metals), at 400 °C": {"sites": 10, "mean": {"r²SCAN": 0.8, "HSE06": 0.6, "DD-PBE0": 0.5, "HISS": -0.3, "HSE06, relaxed": 0.6}, "standard_deviation": {"r²SCAN": 3.6, "HSE06": 3.9, "DD-PBE0": 3.9, "HISS": 4.3, "HSE06, relaxed": 3.9}}}